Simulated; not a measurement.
{"defect": "interstitial H", "place": "0.1 Å into the β-Ga₂O₃ from interface 2, β-Ga₂O₃(-201) over amorphous SiO₂", "stack": "amorphous SiO₂ on β-Ga₂O₃(-201)", "series": ["interstitial H in a stack of amorphous SiO₂ on β-Ga₂O₃(-201), by its depth at interface 2, β-Ga₂O₃(-201) over amorphous SiO₂"], "model": "The clean cell has 249 atoms and is 10.6 × 10.6 Å in the plane. It repeats 14 Å of β-Ga₂O₃ and 13 Å of amorphous SiO₂, with no vacuum. The periodic stack has 14 Å of β-Ga₂O₃(-201), at its own lattice, and 13 Å of amorphous SiO₂, with two abrupt interfaces and no hydrogen. The glass was melted and quenched between the crystal's faces, with springs to keep the crystal whole, on the learned potential NEP89, and then annealed on the learned potential PET-MAD, while a restraint kept the layers from polarising along the normal. This one was chosen from 8 that r²SCAN relaxed, by their energies, gaps, built-in fields and odd coordinations. r²SCAN aged it by keeping whichever of 210 local disturbances lowered it, and relaxed its atoms and its period. In r²SCAN its highest filled orbital is a tail state, mostly on one O atom. It is one model of many possible local structures. In HSE06 the clean stack has filled states on O up to 0.4 eV over the crystal's valence edge, which can take a hole from a defect.", "method": "Plane-wave PAW DFT in our DFT code, with waves that fade out about a cutoff of 510 eV and end at 561, the one k-point (¼, ¼, ¼) and 0.01 eV of Gaussian smearing. The meta-GGA r²SCAN and the screened hybrid HSE06 each relaxed all the atoms, at a fixed lattice. The learned potential PET-MAD, which knows no charge, relaxed 74 starts near this site and proposed 16 forms. Rough neutral single points, and then the relaxed states' orbitals, suggested which charges could be stable with the Fermi level between about -0.4 and 5.8 eV on HSE06's scale below. No charge past ±4 was tried, nor past ±2 in a cell that differs from the clean one only by an O atom or an added H. r²SCAN relaxed the likeliest forms, and some that were built by rule, with the charge +1, 0 or −1. In each charge that it held, it also relaxed any new form among the lowest two that another learned potential found from those forms and 32 or more distortions. That search had two rounds, whose starts and forms are counted together, repeats included. The second had more and other distortions, and handed up to twice as many forms to r²SCAN. HSE06 relaxed the lowest of them and further starts, with the charge +1, 0 or −1. Each charge's lowest state was then solved again, in every functional, with a free spin and a search for lower electronic states. A charge counts only if it stays at the defect. Its periodic images are removed by this study's own solution of Komsa and Pasquarello's model, with a Gaussian charge and a fitted dipole between layers of calculated permittivity, lined up at the far atoms. As a check, HSE06 relaxed each state again in a cell of twice the area, without that search. A layer's band edges are calculated apart, in the same functional on a k-mesh, and lined up by the potential at its inner atoms. They are the bulk material's, and lack a thin layer's confinement, though a monolayer's are those of the lone sheet. A crystal's have r²SCAN's shift from spin–orbit coupling, which nothing else has, and a glass's lie in the tails of its bands. No energy has vibrations or temperature.", "known_errors": "Against 10 measured levels of dangling bonds at Si and SiC under SiO₂, HSE06 was 0.58 eV off on average (28% of the gap). That failed our check, as it did no better between like cases than predicting no change. On Si its +1/0 levels were on average 0.31 eV too low (28%), and its 0/−1 levels 0.13 eV too high (12%). On SiC those of a C adatom over a second-layer C, which may not be the measured centre, were 2.01 eV too high (62%). Against 46 measured levels of main-group defects in bulk crystals, placed in the middle of such stacks' channels, HSE06 gave a value for 43, and was 0.13 eV off on average (7% of the gap). That missed our marks, but beat predicting no change between like cases. Against 24 measured levels of transition metals placed likewise, HSE06 was 0.18 eV off on average (13% of the gap). That passed our check. Against 9 measured levels in insulators, which are less surely assigned, HSE06 gave a value for 7, and was 0.54 eV off on average (8% of the insulator's calculated gap), mostly too low. That missed our marks, but beat predicting no change between like cases. Against 36 measured valence offsets at insulators, HSE06 was 0.73 eV off on average (36% of their size), mostly too low. That missed our marks, but beat predicting no change between like cases. HSE06's isotropic hyperfine couplings were a median of 22% from 9 measured ones. That missed our marks, but beat predicting no change between like cases. This stack's HSE06 barrier for holes from β-Ga₂O₃ into amorphous SiO₂, as a mean over its interfaces, is 0.39 eV (39%) under the median of 3 laboratories' measurements, which span 0.8 eV. A 4×4 k-mesh moved r²SCAN's formation energies of seven defects by up to 0.03 eV (about 1%) in a stack on Si that is 12 Å wide, and a Si vacancy's by 0.18 eV (about 5%) in one of 11 Å. The search for forms had one round unless the method says two, and it can miss a lower one, above all in a glass. After one round, a harder search put some charge over 0.1 eV lower in r²SCAN in 18 of 70 random defects, by 0.55 eV on average (19% of those formation energies) and up to 1.3. After two, a third round did so in 8 of 50 others, by 0.47 eV on average (23% of those formation energies) and up to 1.0. A state with fewer than two unpaired electrons had our DFT code's light search for lower electronic states, and its standard one lowered none of 180 such states. In 139 defects, VASP's r²SCAN levels on the same structures differed by 0.02 eV on average (0.8% of the first layer's HSE06 gap).", "notes": ["In HSE06's charge 0 the H is no atom or hydride, but still a proton on an anion, and each electron beyond charge +1 lies on the stack's own atoms beside it.", "In charge −1 it lies 1.1 Å into the amorphous SiO₂ from interface 2, β-Ga₂O₃(-201) over amorphous SiO₂.", "At a level outside the gap of β-Ga₂O₃, one of the two charges would in time give its carrier to those bands. It stays at the defect here, since this thin cell's gap is wider or its own atoms hold it."], "conventions": "Edges, levels and orbitals count from each functional's own valence edge of β-Ga₂O₃, where that layer comes nearest to the defect. A formation energy has the Fermi level there, and exchanges atoms with H₂ molecules. Atoms keep their numbers in the clean stack. The near atoms' places count from the defect's centre, with z across the layers. Each is at its periodic image nearest that, so a bond may cross the cell's edge. An IAO charge is an atom's charge in our DFT code's intrinsic atomic orbitals. A distortion includes any shift of whole layers against each other, which so small a cell can exaggerate.", "band_edges_eV": {"HSE06": {"β-Ga₂O₃": {"valence": 0.0, "conduction": 4.19}, "amorphous SiO₂": {"valence": -0.36, "conduction": 7.11}}, "HISS": {"β-Ga₂O₃": {"valence": 0.0, "conduction": 5.35}, "amorphous SiO₂": {"valence": -0.37, "conduction": 8.17}}, "TASK": {"β-Ga₂O₃": {"valence": 0.0, "conduction": 4.22}, "amorphous SiO₂": {"valence": -0.42, "conduction": 8.08}}, "r²SCAN": {"β-Ga₂O₃": {"valence": 0.0, "conduction": 3.02}, "amorphous SiO₂": {"valence": -0.33, "conduction": 6.03}}, "G₀W₀ from HSE06, in the bulk crystal, on HSE06's scale, with no like correction to the defect's levels": {"known_error": "G₀W₀'s edges aren't shown to be better than the hybrids'. It has no vertex terms or vibrations, its gap of Si is 1.41 eV, or 26% over the 1.12 measured at room temperature, and a start from r²SCAN made seven crystals' gaps 6 to 15% narrower.", "β-Ga₂O₃": {"valence": -1.09, "conduction": 4.38}}}, "lowest held charges as the Fermi level rises through the gap of β-Ga₂O₃": {"HSE06": ["+1", "−1"], "HISS": ["+1", "−1"], "TASK": ["+1", "−1"], "r²SCAN": ["+1"]}, "charge_transition_levels": [{"charges": "+1/0", "eV": {"HSE06": 5.39, "HISS": 6.19, "TASK": 4.99, "r²SCAN": 4.44}, "against β-Ga₂O₃": {"over the conduction edge": ["HSE06", "HISS", "TASK", "r²SCAN"]}, "in_HSE06": {"both_charges_can_be_the_lowest": false, "mass_weighted_distortion_angstrom_root_u": 6.1, "note": "The two charges differ in their bonds, so the distortion and any relaxation energy include that rebonding, which may have a barrier.", "from the edges of β-Ga₂O₃, eV": {"over_valence": 5.39, "under_conduction": -1.2}, "from the edges of amorphous SiO₂, eV": {"over_valence": 5.76, "under_conduction": 1.72}, "at the fixed atoms of charge 0": {"vertical_level_eV": 2.43, "relaxation_energy_eV": 2.97}, "eV in a cell of twice the area": 5.34}}, {"charges": "+1/−1", "eV": {"HSE06": 4.11, "HISS": 4.82, "TASK": 3.33, "r²SCAN": 3.16}, "against β-Ga₂O₃": {"in the gap": ["HSE06", "HISS", "TASK"], "over the conduction edge": ["r²SCAN"]}, "in_HSE06": {"both_charges_can_be_the_lowest": true, "mass_weighted_distortion_angstrom_root_u": 7.9, "note": "The two charges differ in their bonds, so the distortion and any relaxation energy include that rebonding, which may have a barrier.", "from the edges of β-Ga₂O₃, eV": {"over_valence": 4.11, "under_conduction": 0.08}, "from the edges of amorphous SiO₂, eV": {"over_valence": 4.47, "under_conduction": 3.0}, "eV in a cell of twice the area": 4.13}}, {"charges": "0/−1", "eV": {"HSE06": 2.83, "HISS": 3.46, "TASK": 1.68, "r²SCAN": 1.88}, "against β-Ga₂O₃": {"in the gap": ["HSE06", "HISS", "TASK", "r²SCAN"]}, "in_HSE06": {"both_charges_can_be_the_lowest": false, "mass_weighted_distortion_angstrom_root_u": 8.7, "note": "The two charges differ in their bonds, so the distortion and any relaxation energy include that rebonding, which may have a barrier.", "from the edges of β-Ga₂O₃, eV": {"over_valence": 2.83, "under_conduction": 1.36}, "from the edges of amorphous SiO₂, eV": {"over_valence": 3.19, "under_conduction": 4.28}, "at the fixed atoms of charge −1": {"vertical_level_eV": 0.62, "relaxation_energy_eV": 2.22}, "eV in a cell of twice the area": 2.91}}], "U = E(q+1) + E(q−1) − 2E(q), in eV, by q": {"0": {"HSE06": -2.56, "HISS": -2.73, "TASK": -3.31, "r²SCAN": -2.56}}, "charge_states": [{"charge": "+1", "formation_energy_eV": {"HSE06": -4.22, "HISS": -4.95, "r²SCAN": -3.3}, "in_HSE06": {"net_spin_moment_mu_B": 0, "atoms": [{"atom": "H250", "bonds_angstrom": {"O123": 0.962}, "iao_charge": 0.42}], "new_bonds_angstrom": {"O123–H250": 0.96}, "largest_move_of_a_host_atom_angstrom": {"within 5 Å": 0.14, "beyond": 0.13}, "included_correction_for_periodic_images_eV": 0.07, "near_atoms_angstrom": {"O146": [-0.32, 0.47, 0.98], "O186": [-0.14, -1.13, -1.38], "Ga1": [-2.09, 0.34, 0.53], "Ga5": [-0.02, 2.22, 0.6], "Ga14": [0.61, -0.48, 2.32], "O130": [0.31, -2.2, 1.1], "Si173": [0.45, -2.39, -0.54], "H250": [2.5, -0.19, 0.34], "O199": [-1.65, 2.08, -0.46], "O123": [2.39, -0.17, 1.3], "O150": [-2.59, -1.43, 0.75], "Si151": [-0.88, -0.83, -2.81], "O147": [1.75, 2.59, 0.75], "O218": [1.96, -2.62, -1.07], "O106": [-1.01, -1.04, 3.21], "O229": [-0.33, 0.55, -3.47], "O107": [1.21, 1.11, 3.22]}}, "change of HSE06's formation energy in a cell of twice the area, eV": 0.01, "higher_forms_without_the_electronic_search": {"r²SCAN": [{"eV_higher": 0.83, "net_spin_moment_mu_B": 0, "new_bonds_angstrom": {"O131–H250": 1.01}}, {"eV_higher": 0.87, "net_spin_moment_mu_B": 0, "new_bonds_angstrom": {"O147–H250": 0.97}, "broken_bonds_angstrom": {"Ga13–O147": 2.67}}, {"eV_higher": 1.28, "net_spin_moment_mu_B": 0, "new_bonds_angstrom": {"O146–H250": 0.99}}]}}, {"charge": "0", "formation_energy_eV": {"HSE06": 1.17, "HISS": 1.24, "r²SCAN": 1.14}, "in_HSE06": {"net_spin_moment_mu_B": 1, "atoms": [{"atom": "H250", "bonds_angstrom": {"O146": 0.979}, "iao_charge": 0.39}, {"atom": "Ga1", "bonds_angstrom": {"O133": 1.842, "O150": 1.981, "O146": 2.147, "O199": 2.195}, "bond_angles_degrees": [72.5, 86.6, 92.4, 101.4, 102.1, 164.3], "iao_charge": 0.81, "iao_charge_in_the_clean_stack": 1.19}], "new_bonds_angstrom": {"O146–H250": 0.98}, "largest_move_of_a_host_atom_angstrom": {"within 5 Å": 0.49, "beyond": 0.12}, "hirshfeld_spins": {"Ga1": 0.53, "O150": 0.09}, "hyperfine_couplings_MHz": [{"atom": "Ga1", "isotope": "Ga-69", "isotropic": 5625.5, "principal_values": [5550.9, 5561.4, 5764.1]}, {"atom": "O150", "isotope": "O-17", "isotropic": -149.2, "principal_values": [-175.3, -136.6, -135.6]}, {"atom": "O199", "isotope": "O-17", "isotropic": -94.4, "principal_values": [-112.5, -85.5, -85.2]}, {"atom": "O133", "isotope": "O-17", "isotropic": -63.4, "principal_values": [-82.0, -54.3, -53.8]}], "localised_orbitals": [{"eV": 3.23, "spin": "up", "filling": 1.0, "share_on_the_near_atoms": 0.74, "largest_shares": {"Ga1": 0.49, "O150": 0.1, "O199": 0.08}}], "included_correction_for_periodic_images_eV": 0.0, "near_atoms_angstrom": {"H250": [0.0, 0.0, 0.0], "O146": [-0.36, 0.44, 0.8], "O186": [-0.05, -1.14, -1.36], "Ga5": [-0.06, 2.3, 0.55], "Ga1": [-2.41, 0.35, 0.18], "O130": [0.36, -2.2, 1.1], "Ga14": [0.7, -0.48, 2.34], "Si173": [0.54, -2.43, -0.51], "O123": [2.31, -0.17, 1.37], "O199": [-1.6, 2.27, -0.52], "Si151": [-0.81, -0.86, -2.81], "O150": [-2.62, -1.5, 0.86], "O147": [1.71, 2.62, 0.69], "O106": [-0.98, -0.98, 3.19], "O229": [-0.24, 0.51, -3.46], "O218": [2.02, -2.72, -1.08], "O107": [1.12, 1.18, 3.2], "O133": [-3.25, 1.32, 1.5]}}, "change of HSE06's formation energy in a cell of twice the area, eV": -0.04, "higher_forms_without_the_electronic_search": {"r²SCAN": [{"eV_higher": 0.85, "net_spin_moment_mu_B": 1, "new_bonds_angstrom": {"Ga5–H250": 1.81}}]}}, {"charge": "−1", "formation_energy_eV": {"HSE06": 4.0, "HISS": 4.7, "r²SCAN": 3.02}, "in_HSE06": {"net_spin_moment_mu_B": 0, "atoms": [{"atom": "H250", "bonds_angstrom": {"Ga5": 1.536}, "iao_charge": -0.12}, {"atom": "Ga5", "bonds_angstrom": {"H250": 1.536, "O146": 1.874, "O147": 1.899, "O134": 1.923}, "bond_angles_degrees": [98.1, 99.1, 101.2, 105.5, 122.4, 126.0], "iao_charge": 0.89, "iao_charge_in_the_clean_stack": 1.21}, {"atom": "O199", "bonds_angstrom": {"Si172": 1.62, "Ga1": 1.885}, "bond_angles_degrees": [136.2], "iao_charge": -0.86, "iao_charge_in_the_clean_stack": -0.81}], "new_bonds_angstrom": {"Ga5–H250": 1.54}, "broken_bonds_angstrom": {"Ga5–O199": 2.45}, "largest_move_of_a_host_atom_angstrom": {"within 5 Å": 0.52, "beyond": 0.37}, "localised_orbitals": [{"eV": 1.21, "spin": "both", "filling": 1.0, "share_on_the_near_atoms": 0.84, "largest_shares": {"H250": 0.37, "O147": 0.16, "O199": 0.12, "Ga5": 0.07}}], "included_correction_for_periodic_images_eV": 0.05, "near_atoms_angstrom": {"O146": [-0.31, 0.6, 0.91], "O186": [-0.15, -1.26, -1.45], "Ga1": [-2.1, 0.43, 0.54], "Ga5": [0.13, 2.3, 0.26], "Ga14": [0.69, -0.37, 2.22], "O130": [0.25, -2.23, 1.08], "Si173": [0.42, -2.48, -0.54], "O123": [2.37, -0.15, 1.38], "H250": [0.33, 2.68, -1.21], "O199": [-2.16, 1.98, -0.53], "O150": [-2.57, -1.39, 0.71], "Si151": [-0.88, -0.89, -2.85], "O147": [1.85, 2.68, 0.98], "O106": [-0.98, -0.97, 3.14], "O218": [1.94, -2.74, -1.04], "O229": [-0.3, 0.48, -3.49], "O107": [1.27, 1.08, 3.36], "O134": [-0.91, 3.37, 1.48], "Si172": [-2.8, 3.46, -0.41]}}, "change of HSE06's formation energy in a cell of twice the area, eV": 0.04, "higher_forms_without_the_electronic_search": {"r²SCAN": [{"eV_higher": 0.05, "net_spin_moment_mu_B": 0, "new_bonds_angstrom": {"Ga1–H250": 1.52}}, {"eV_higher": 0.56, "net_spin_moment_mu_B": 0, "new_bonds_angstrom": {"Ga5–O123": 1.97, "Ga5–H250": 1.51, "Ga12–O122": 2.23}, "broken_bonds_angstrom": {"Ga5–O134": 3.76, "Ga5–O199": 3.76}}, {"eV_higher": 0.83, "net_spin_moment_mu_B": 0, "new_bonds_angstrom": {"Ga1–O186": 1.81, "Si173–H250": 1.45}, "broken_bonds_angstrom": {"Si173–O186": 3.46}}, {"eV_higher": 1.39, "net_spin_moment_mu_B": 0, "new_bonds_angstrom": {"O146–H250": 0.98}, "broken_bonds_angstrom": {"Ga1–O146": 3.49, "Ga1–O150": 2.99}}, {"eV_higher": 2.63, "net_spin_moment_mu_B": 0, "new_bonds_angstrom": {"Si163–H250": 1.55}}]}}], "agreement_of_the_functionals": {"formation_energies_of_one_sign": "3 of 3"}, "run_times": ["r²SCAN relaxation in our DFT code (249 atoms): 51 s on 16 vCPUs (AMD EPYC).", "search of the defect's forms with the learned potential PET-MAD, 2 runs (250 atoms): 544 to 630 s each on 16 vCPUs (AMD EPYC).", "r²SCAN single point with a search for lower states in our DFT code (249 atoms): 101 s on 16 vCPUs (AMD EPYC).", "r²SCAN rough single points on the proposed forms in our DFT code, 2 runs (250 atoms): 84 to 106 s each on 16 vCPUs (AMD EPYC).", "r²SCAN relaxation in our DFT code, 20 runs (249 to 250 atoms): 11 to 23 s each on one H100.", "relaxations with a learned potential, and not DFT, 6 runs (250 atoms): 6 to 17 s each on one shared H100.", "r²SCAN single point with a search for lower states in our DFT code, 3 runs (250 atoms): 12 to 16 s each on one H100.", "HSE06 relaxation in our DFT code (249 atoms): 293 s on 16 vCPUs (AMD EPYC).", "HSE06 single point with a search for lower states in our DFT code (249 atoms): 37 s on one H200.", "HSE06 relaxation in our DFT code, 7 runs (250 to 499 atoms): 15 to 83 s each on one H100.", "HSE06 single point with a search for lower states in our DFT code, 5 runs (250 atoms): 35 to 133 s each on one H100.", "HISS single point with a search for lower states in our DFT code, 4 runs (249 to 250 atoms): 49 to 61 s each on one H100.", "TASK single point with a search for lower states in our DFT code, 3 runs (250 atoms): 12 to 15 s each on one H100.", "TASK single point with a search for lower states in our DFT code (249 atoms): 143 s on 16 vCPUs (AMD EPYC).", "HSE06 relaxation in our DFT code (498 atoms): 26 s on one H200."]}